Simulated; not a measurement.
{"formula": "Ca2PtZn3Ga4", "space_group": "P-4m2", "property": "orbital make-up of the electronic states", "method": {"name": "r²SCAN, with Löwdin's projections of the states", "program": "our DFT code", "known_error": "In our tests on 61 crystals, our DFT code and VASP agreed within 0.05 eV on a centre and 1 point on a share nine times in ten, but another choice of orbitals often changes a share by 10 to 60% of itself, and typically moves a centre by 0.1 eV, or by 0.3 for an early metal's d and 0.7 for a metal's p."}, "notes": ["Our DFT code projects the states on free atoms' orbitals, made orthogonal by Löwdin's method, and our own script averages over energy, so counts and shares are approximate.", "A shell's centre is the mean energy of the middle 80% of its filled states, over all its element's atoms, and its marks are the means around their 10% and 90% points. Its count includes its share of the bonds, so a formally empty shell has one too.", "In our tests against measurement (in arXiv:1505.05245 and arXiv:2007.11150), r²SCAN put the d states of Zn and Cd 1.6 to 3.2 eV too high.", "Energies are from the Fermi level, and states are counted down to −12 eV, or −17 for Zn 3d, Ga 4s and Ga 4p. A shell may have gaps between its marks, so its centre is a mean and needn't be a level. Weight in a distant band can pull a mark far out, and the centre too.", "Densities of states are of both spins, and are converged to about 5%, except beside narrow peaks and in dips. Those at the Fermi level are averaged over about 0.1 eV, so beside a steep edge they take in its tail.", "The rest of the states lies in shells that aren't named, such as most elements' outer s, or in no orbital, as between the atoms. Most metals' empty p shells aren't projected on, so their neighbours' counts and shares take in part of that weight.", "The empty d shell of Ca is projected on for the shares, and not for the counts.", "The d shell of Ca is wide enough to take in part of the neighbours' states, so its weight at the Fermi level can be too high.", "These states are calculated without spin–orbit coupling, which would split Pt 5d."], "values": {"filled_shells": {"Pt 5d": {"electrons_per_atom": 9.1, "centre_eV": -3.49, "lower_mark_eV": -5.0, "upper_mark_eV": -1.8}, "Zn 3d": {"electrons_per_atom": 9.9, "centre_eV": -7.67, "lower_mark_eV": -8.0, "upper_mark_eV": -7.3}, "Ga 4s": {"electrons_per_atom": 1.4, "centre_eV": -6.51, "lower_mark_eV": -9.4, "upper_mark_eV": -2.0}, "Ga 4p": {"electrons_per_atom": 2.9, "centre_eV": -2.91, "lower_mark_eV": -7.2, "upper_mark_eV": -0.5}}, "states_at_the_fermi_level_per_eV_per_atom": 0.39, "mean_states_per_eV_per_atom_in_ranges_from_the_fermi_level": {"−1.5 to 0 eV": 0.4, "−0.3 to 0 eV": 0.4, "0 to 0.3 eV": 0.38, "0 to 1.5 eV": 0.31}, "shares_at_the_fermi_level_percent": {"Ga 4p": 48, "Ca 3d": 21, "Pt 5d": 10, "Ga 4s": 6, "Zn 3d": 1, "the rest": 14}, "states_at_the_fermi_level_per_eV_per_atom_of_its_element": {"Ca 3d": 0.4, "Pt 5d": 0.38, "Zn 3d": 0.014, "Ga 4s": 0.062, "Ga 4p": 0.46}}, "structure": {"cell": {"a": 4.187, "c": 10.687}, "sites": [["Ca", "2g", 0, 0.5, 0.2458], ["Pt", "1a", 0, 0, 0], ["Zn", "1b", 0.5, 0.5, 0], ["Zn", "2g", 0, 0.5, 0.6379], ["Ga", "1c", 0.5, 0.5, 0.5], ["Ga", "1d", 0, 0, 0.5], ["Ga", "2g", 0, 0.5, 0.8683]], "relaxed_in": "r²SCAN", "starting_structure": "a calculated one from the Alexandria database"}, "ground_state": {"method": "r²SCAN", "program": "our DFT code", "energy_above_hull_meV_per_atom": 50, "magnetic_order": "none"}, "notes_on_the_results": {"notes": ["Within 1.5 eV of the Fermi level the density of states, per eV and atom and averaged over about 0.1 eV, is highest (0.45) at the lower end of that range. Within 1.5 eV of the Fermi level it is lowest (0.21) at +1.25 eV."]}, "run_times": {"this_property": ["Our DFT code, r²SCAN single point with density of states, 2 runs (10 atoms, 324 k-points, 1,536-point k-mesh for the density of states): 32 to 33 s each on 16 vCPUs (AMD EPYC).", "Of these, the runs added for the analysis of the shells (methods run: r²SCAN) used 8.5 vCPU-minutes.", "Of these, the runs added for the analysis of the Fermi level (methods run: r²SCAN) used 8.8 vCPU-minutes.", "A calculation may also rest on runs that weren't added for it."]}}